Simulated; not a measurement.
{"formula": "Ti2NbPtN", "space_group": "P4/mmm", "property": "Bader charges", "method": {"name": "r²SCAN, with Bader's analysis of the density", "program": "our DFT code", "known_error": "In our tests on over 100 crystals, our DFT code's and VASP's mean charges of an element differed by 0.01 e in the median, and by about 0.3 e at most, in perchlorates, where our DFT code's match a calculation with all the electrons."}, "notes": ["A Bader charge is not an oxidation state: in a salt it's usually smaller, and in an alloy it also counts how the atoms share the space.", "Our own script averages the atoms' charges, and gives any maximum of the density on a bond between two like atoms of a non-metal or metalloid to those atoms.", "Electrons between the atoms, as in an electride, count as an atom's unless the density has a maximum there.", "The values leave out spin–orbit coupling."], "caution": "The crystal's structure or ground state is in some doubt; see the notes after the results.", "structure": {"cell": {"a": 4.085, "c": 4.213}, "sites": [["Ti", "2e", 0, 0.5, 0.5], ["Nb", "1a", 0, 0, 0], ["Pt", "1c", 0.5, 0.5, 0], ["N", "1b", 0, 0, 0.5]], "relaxed_in": "r²SCAN", "starting_structure": "a calculated one from the Alexandria database"}, "values": {"mean_charges_e": {"Ti": 1.49, "Nb": 1.34, "Pt": -2.36, "N": -1.95}, "mean_basin_volumes_Å3": {"Ti": 9.7, "Nb": 13.6, "Pt": 27.0, "N": 10.3}}, "ground_state": {"method": "r²SCAN", "program": "our DFT code", "energy_above_hull_meV_per_atom": 90, "magnetic_order": "ferromagnetic"}, "notes_on_the_results": {"notes": ["The remaining notes are on the crystal's structure and ground state.", "DFT often gives a metal weak moments that the real one lacks, so this one's may not be real."]}, "run_times": {"this_property": ["Our DFT code, r²SCAN single point with Bader charges (5 atoms, 1,152 k-points, spin-polarised): 52 s on 4 vCPUs (Intel Xeon)."]}}